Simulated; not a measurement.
{"formula": "Ag6NpCl12", "space_group": "R-3", "property": "Mössbauer parameters", "of": {"nucleus": "237Np"}, "method": {"name": "r²SCAN", "program": "dft", "known_error": "In our tests its isomer shifts missed 6 measured ones by 6 mm/s on average, of a range of 92."}, "notes": ["The parameters are for atoms at rest. They are calculated with harder PAW data than usual. Velocities are for the γ ray of 59.54 keV. They are calculated without the U, on the structure and in the magnetic order that r²SCAN+U gave. The coupling is eQVzz, for the ground level's tabulated quadrupole moment Q of +3886 mb (Stone, IAEA, INDC(NDS)-0833, 2021).", "The isomer shift is against NpAl₂, from the density at the nucleus by a straight line that is fitted to the measured shifts of 6 sites. So few sites, of which only one is in a metal, make the known error itself unsure. The one of Np(VI) was missed by 16 mm/s when it was left out of the fit. We haven't compared this nucleus's calculated couplings with measured ones.", "Spin–orbit coupling is left out, which can move the gradients at and beside Np. In our tests it moved some heavy elements' by next to nothing, and Bi's in Bi₂Se₃ by over half.", "The gradients are those of the magnetic state, whose order, uneven filling of the orbitals or slight distortion can give a site a gradient or an asymmetry that the structure's symmetry forbids.", "The remaining notes are on the crystal's structure and ground state.", "The ground state's moments on neptunium are the spins alone, without the orbital moments that spin–orbit coupling brings. The real moments on neptunium, and their order, may be quite different, or they may vanish.", "r²SCAN+U can choose the wrong magnetic order, or give one to a crystal that really has none."], "caution": "The crystal's structure or ground state is in some doubt; see the notes after the results.", "structure": {"cell": {"a": 11.512, "c": 12.516}, "sites": [["Ag", "18f", 0.0048, 0.2473, 0.6342], ["Np", "3a", 0, 0, 0], ["Cl", "18f", 0.0031, 0.1892, 0.376], ["Cl", "18f", -0.0045, 0.1818, 0.8775]], "relaxed_in": "r²SCAN+U (U = 1 eV on Np)", "starting_structure": "a calculated one from the Alexandria database"}, "values": {"sites": {"Np": {"isomer_shift_mm_per_s": -4, "quadrupole_coupling_mm_per_s": null}}}, "ground_state": {"method": "r²SCAN+U", "program": "dft", "energy_above_hull_meV_per_atom": 22, "magnetic_order": "ferromagnetic", "kind_of_order_is_decided_in_this_method": false}, "notes_on_the_results": {"notes": ["At Np the calculation gives a quadrupole coupling eQVzz of −1.58 mm/s, from Vzz = −0.81 along c and η = 0, with Vzz in 10²¹ V/m².", "No quadrupole coupling is given as a value, since the f shell may be partly filled, and this calculation can't be relied on for which of its orbitals are filled.", "No hyperfine field is given, since at Np it usually comes mostly from the 5f electrons' orbital moment, which needs spin–orbit coupling.", "The remaining notes are on the crystal's structure and ground state.", "The magnetic order is undecided, since the lowest states are too close to rank with confidence. The spins lie 7.8 Å or more apart and hardly couple, so they would be paramagnetic at all but the lowest temperatures.", "The electrons with a U may settle in several states, and this is the lowest that a search found in this cell.", "The ground state's Fermi level lies about 0.3 eV below a gap of about 1.0 eV, with 2 holes between them for every 19 atoms.", "The crystal comes out as a metal with its U, which suits insulators: a U favours moments, and an order of charges or orbitals that would open a gap can be missed."]}, "run_times": {"this_property": ["r²SCAN single point (19 atoms, 3×3×3 k-mesh, spin-polarised): 92 s on 4 vCPUs (Intel Xeon).", "r²SCAN single point (19 atoms, 196 k-points, spin-polarised): 2.3 min on 16 vCPUs (Intel Xeon).", "r²SCAN single point with electric field gradients, 2 runs (19 atoms, spin-polarised, 800 eV cutoff): 3.6 min (196 k-points) and 6.2 min (432 k-points) on 16 vCPUs (Intel Xeon).", "Together these used 3.3 vCPU-hours."]}}